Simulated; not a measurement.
{"formula": "Tl2FeF6", "space_group": "P-1", "property": "Bader charges", "method": {"name": "r²SCAN+U (U = 2.5 eV on Fe), with Bader's analysis of the density", "program": "our DFT code", "known_error": "In our tests on over 100 crystals, our DFT code's and VASP's mean charges of an element differed by 0.01 e in the median, and by about 0.3 e at most, in perchlorates, where our DFT code's match a calculation with all the electrons."}, "notes": ["A Bader charge is not an oxidation state: in a salt it's usually smaller, and in an alloy it also counts how the atoms share the space.", "Our own script averages the atoms' charges, and gives any maximum of the density on a bond between two like atoms of a non-metal or metalloid to those atoms.", "Electrons between the atoms, as in an electride, count as an atom's unless the density has a maximum there.", "The values leave out spin–orbit coupling.", "The remaining notes are on the crystal's structure and ground state.", "r²SCAN+U can choose the wrong magnetic order, or give one to a crystal that really has none."], "caution": "The crystal's structure or ground state is in some doubt; see the notes after the results.", "structure": {"cell": {"a": 5.025, "b": 6.683, "c": 8.783, "alpha": 83.3, "beta": 88.25, "gamma": 73.84}, "sites": [["Tl", "2i", 0.1061, 0.2567, 0.3873], ["Tl", "2i", 0.2133, 0.7516, 0.892], ["Fe", "2i", 0.4551, 0.7536, 0.2594], ["F", "2i", 0.1154, 0.8661, 0.1403], ["F", "2i", 0.2024, 0.357, 0.6225], ["F", "2i", 0.2606, 0.8493, 0.4435], ["F", "2i", 0.3779, 0.3308, 0.9367], ["F", "2i", 0.4011, 0.4775, 0.2928], ["F", "2i", 0.4829, 0.9713, 0.7734]], "relaxed_in": "r²SCAN+U (U = 2.5 eV on Fe)", "starting_structure": "a calculated one from the Open Quantum Materials Database"}, "values": {"mean_charges_e": {"Tl": 1.17, "Fe": 2.12, "F": -0.74}, "mean_basin_volumes_Å3": {"Tl": 22.9, "Fe": 7.3, "F": 14.6}}, "ground_state": {"method": "r²SCAN+U", "program": "our DFT code", "energy_above_hull_meV_per_atom": 105, "magnetic_order": "ferromagnetic", "kind_of_order_is_decided_in_this_method": false}, "notes_on_the_results": {"notes": ["The remaining notes are on the crystal's structure and ground state.", "The crystal's relaxation began in space group Fm-3m with 9 atoms in the primitive cell, and didn't keep that symmetry.", "The magnetic order is undecided, since the lowest states are too close to rank with confidence.", "The ground state's Fermi level lies about 0.8 eV above a gap of about 0.5 eV, with 2 electrons between them for every 18 atoms, and about 0.7 eV below a gap of about 1.1 eV, with 2 holes between them for every 18 atoms.", "The crystal comes out as a metal with its U, which suits insulators: a U favours moments, and an order of charges or orbitals that would open a gap can be missed."]}, "run_times": {"this_property": ["Our DFT code, r²SCAN+U single point with Bader charges (36 atoms, 256 k-points, spin-polarised): 4.6 min on 32 vCPUs (Intel Xeon)."]}}